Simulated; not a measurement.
{"formula": "KInTe2", "space_group": "I4/mcm", "property": "electric field gradients and quadrupole couplings", "method": {"name": "r²SCAN+rVV10", "program": "dft", "known_error": "In our tests on 74 crystals, 83 quadrupole couplings of various elements lay typically 10% from the measured ones, and within 25% four times in five, though small ones can be far off."}, "notes": ["The gradients are for atoms at rest. Vzz is the tensor's principal value of largest size. A coupling is the size of eQVzz/h, for the isotope's tabulated quadrupole moment Q (Stone, IAEA, INDC(NDS)-0833, 2021).", "Spin–orbit coupling is left out, which can move the gradients at and beside In and Te. In our tests it moved some heavy elements' by next to nothing, and Bi's in Bi₂Se₃ by over half.", "The remaining notes are on the crystal's structure and ground state.", "The gap in r²SCAN+rVV10 is typically 20 to 30% too narrow, by our tests.", "With spin–orbit coupling a gap in r²SCAN+rVV10 is usually too narrow, so it needn't be nearer the real one than the gap without."], "values": {"sites": {"K": {"Vzz_1e21_V_per_m2": 1.23, "asymmetry": 0.0, "isotope": "39K", "quadrupole_coupling_size_MHz": 1.8, "highest_NQR_line_MHz": 0.899}, "In": {"Vzz_1e21_V_per_m2": -2.47, "asymmetry": 0.0, "Vzz_axis": "along c", "isotope": "115In", "quadrupole_coupling_size_MHz": 46.1, "highest_NQR_line_MHz": 7.68}, "Te": {"Vzz_1e21_V_per_m2": -37.4, "asymmetry": 0.38}}}, "structure": {"cell": {"a": 8.603, "c": 7.329}, "sites": [["K", "4a", 0, 0, 0.25], ["In", "4b", 0, 0.5, 0.25], ["Te", "8h", 0.1769, 0.6769, 0]], "relaxed_in": "r²SCAN+rVV10", "starting_structure": "a measured one from the Crystallography Open Database"}, "ground_state": {"method": "r²SCAN+rVV10", "program": "dft", "energy_above_hull_meV_per_atom": 0, "magnetic_order": "none"}, "notes_on_the_results": {"notes": ["By Löwdin's projections, In's p orbital along the axis of Vzz holds 0.56 electrons, and the two across it 0.59 each on average. These counts move charge from anions to cations, so they compare only between sites with like neighbours, and to about 0.03 electron. In our tests an imbalance of under 0.2 electron followed the gradient poorly."]}, "run_times": {"this_property": ["r²SCAN+rVV10 single point with electric field gradients (8 atoms, 144 k-points): 13 s on 4 vCPUs (AMD EPYC).", "r²SCAN+rVV10 single point (8 atoms, 144 k-points): 15 s on 4 vCPUs (AMD EPYC).", "Together these used 1.9 vCPU-minutes."]}}